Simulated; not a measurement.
{"formula": "YIrF6", "space_group": "R-3", "property": "point defect", "of": {"defect": "Ir vacancy"}, "method": {"name": "r²SCAN supercell at one k-point, searched from several starting structures in PBEsol, corrected for its size, and set against HSE06's band edges", "program": "VASP 6.6.1, with our DFT code for the band edges and the permittivity, and pydefect 0.10.1 for the correction"}, "notes": ["Charges from +1 to −3 were calculated, in a supercell of 48 atoms whose images lie 9.5 Å apart. There, at one mean-value k-point, away from Γ, VASP relaxed eight defect structures with PBEsol, and then, with r²SCAN, the best at each charge that the defect held. A relaxation stops, often at its first step in the second functional, once it is predicted to gain under 4 meV more in the first or 8 meV in the second, and that gain is counted. One that runs out of steps may have up to 50 meV left. The size correction (after Kumagai and Oba) uses a static permittivity of 5.2 to 5.7 by axis.", "The band edges are HSE06's, by our DFT code, 4.5 eV apart. Aligned by the mean electrostatic potential, HSE06's valence-band top lies 1.02 eV below r²SCAN's, and its conduction-band bottom 0.69 eV above r²SCAN's, whose gap is 2.79 eV with the supercell's settings. These values leave out spin–orbit coupling, which narrows the ground state's gap by 0.36 eV. Unless it is said below, a deep level stays put while those edges move, so its depth changes by that edge's shift.", "The remaining notes are on the crystal's structure and ground state.", "In our tests on compounds of Rh, Ir, Pd, Pt or Au with oxygen or a halogen, the gap in r²SCAN was typically 30 to 50% narrower than HSE06's, which may itself be too wide.", "With spin–orbit coupling a gap in r²SCAN is usually too narrow, so it needn't be nearer the real one than the gap without."], "caution": "Some of these results are doubtful; see the notes after them.", "values": {"stable_charges": null, "transition_levels": null, "formation_energy_with_fermi_level_at_valence_band_top_eV": null, "formation_energy_with_fermi_level_in_mid_gap_eV": null}, "structure": {"cell": {"a": 5.279, "c": 14.838}, "sites": [["Y", "3a", 0, 0, 0], ["Ir", "3b", 0, 0, 0.5], ["F", "18f", 0.0193, 0.3719, 0.2474]], "relaxed_in": "r²SCAN", "starting_structure": "a calculated one from the Alexandria database"}, "ground_state": {"method": "r²SCAN", "program": "our DFT code", "energy_above_hull_meV_per_atom": 73, "magnetic_order": "none"}, "notes_on_the_results": {"notes": ["The defect's levels aren't settled, since at a charge of −1 a run didn't finish or didn't settle, and at a charge of −3 the whole cell rearranged. Started from the same rearrangement, the perfect supercell gains nothing that matters in PBEsol, so the rearrangement is the defect's own, and reaches too far for this cell.", "These further numbers aren't settled. A state at a charge of −3 isn't counted, since the whole cell rearranged. r²SCAN has only that state, and so no level. The formation energy in mid-gap is then −1.80 eV, under the conditions of growth that favour the defect most."], "on_the_method": {"known_error": "This sort of defect wasn't checked systematically, but donors' levels deeper than 0.1 eV were 0.4 eV from measured ones on average, and anion vacancies' 0.6 eV; formation energies were 0.5 eV off for Schottky and Frenkel pairs, nearly all in halides, and a like calculation of neutral oxygen vacancies was 0.8 eV off."}}, "run_times": {"this_property": ["Our DFT code, r²SCAN single point (8 atoms, 98 k-points): 5 s on 4 vCPUs (AMD EPYC).", "Our DFT code, HSE06 single point with band energies (8 atoms, 98 k-points, bands at 3 k-points): 31 s on 16 vCPUs (AMD EPYC).", "Our DFT code, r²SCAN single point with band energies (8 atoms, 196 k-points, bands at 4 k-points): 7 s on 4 vCPUs (AMD EPYC).", "Our DFT code, r²SCAN DFPT Γ-point phonons, permittivity and Born charges with their ground state (8 atoms, 5×5×5 k-mesh, further k-points of its own for the field's response): 17 s on 16 vCPUs (AMD EPYC).", "pydefect, finite-size charge corrections, 2 runs: 3 to 4 s each on 4 vCPUs (AMD EPYC).", "Its runs, timed or not, include those on the perfect crystal, and any on an element, but not those behind its hull of competing phases."]}}